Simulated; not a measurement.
{"formula": "CoV2O6", "space_group": "P2_1/c", "property": "magnetic ordering temperature, exchange couplings and magnons", "method": {"name": "r²SCAN+U (U = 2.3 eV on Co and 1 eV on V) fit to collinear orders' energies, with a classical Monte Carlo", "program": "The DFT code and UppASD 6.0.2", "known_error": "On oxides and fluorides with a U it was mostly too low, and came within a quarter of the measured ordering temperature for 7 of 9 in our first test but only 1 of 11 in a second, where it gave 0.1 to 2 times the measured one, and it was far too high for a ferromagnetic iodide."}, "notes": ["These values belong to the calculated collinear order, which may well not be the real one, and another order would have others.", "The couplings are from the energies of collinear orders, with the relaxed crystal held. 17 runs were made, in cells of up to 36 atoms. The k-meshes have 24 to 48 points.", "The model leaves out anisotropy, which can hold a collinear order against a small gain.", "The Curie–Weiss temperature is much rougher than an ordering temperature, and can have the wrong sign where couplings compete.", "A coupling's neighbours are the number of such pairs that an atom of its first site has, on average.", "With the same couplings, quantum spins S would have mean-field and Curie–Weiss temperatures (S + 1)/S times as large as these classical ones.", "With a U the couplings and magnons may still be too strong. Classical spins order too low, which can hide that in the temperature.", "The remaining notes are on the crystal's structure and ground state.", "In our tests on oxides, the gap in r²SCAN with a U missed measured ones by 0.5 eV on average, and was about as often too wide as too narrow.", "r²SCAN+U can choose the wrong magnetic order, or give one to a crystal that really has none."], "caution": "Some of these results are doubtful; see the notes after them.", "values": {"neel_temperature_K": null, "mean_field_temperature_K": null, "curie_weiss_temperature_K": 2.7, "model_keeps_the_order": false, "magnon_bandwidth_meV": null, "mean_spins_with_what_they_induce_μB": {"Co": 3.0}, "chief_couplings": [{"pair": "Co–Co", "distance_Å": 4.62, "neighbours": 2, "spins": "parallel", "J_meV": 0.11}, {"pair": "Co–Co", "distance_Å": 4.64, "neighbours": 2, "spins": "opposed", "J_meV": -0.59}, {"pair": "Co–Co", "distance_Å": 5.4, "neighbours": 4, "spins": "opposed", "J_meV": 0.27}, {"pair": "Co–Co", "distance_Å": 5.45, "neighbours": 4, "spins": "parallel", "J_meV": 0.38}, {"pair": "Co–Co", "distance_Å": 6.55, "neighbours": 2, "spins": "opposed", "J_meV": -0.48}, {"pair": "Co–Co", "distance_Å": 8.65, "neighbours": 2, "spins": "opposed", "J_meV": 0.02}]}, "structure": {"cell": {"a": 4.639, "b": 4.624, "c": 9.756, "beta": 117.61}, "sites": [["Co", "2a", 0, 0, 0], ["V", "4e", 0.3319, 0.0746, 0.3307], ["O", "4e", 0.0093, 0.7135, 0.3172], ["O", "4e", 0.3203, 0.1959, 0.496], ["O", "4e", 0.3776, 0.7037, 0.6784]], "relaxed_in": "r²SCAN+U (U = 2.3 eV on Co and 1 eV on V)", "starting_structure": "a guess, made by putting other elements into another crystal's structure, and relaxing or resizing it with learned potentials"}, "ground_state": {"method": "r²SCAN+U", "program": "dft", "energy_above_hull_meV_per_atom": 32, "magnetic_order": "antiferromagnetic"}, "notes_on_the_results": {"notes": ["They are fitted to E = −Σ J e·e over pairs of unit vectors, so a positive J favours parallel spins. There are 6 couplings, out to 8.6 Å, which take in those of longer bonds. The fit has no separate term for 5 bonds within that reach, the shortest at 6.55 Å, so their couplings are either missing or taken in by others. The fit misses the energies by 0.00 meV per spin, where those energies span 3.6 meV per spin.", "All of one atom's couplings add up to: Co +2.78 meV. In such a sum each counts as positive where it favours this order. In the model, parallel spins lie 1.0 meV per spin above this order, with the structure held.", "Cooled in UppASD, the model ends in a spiral or canted state, 0.05 meV per spin below this order. That gain is 3.5% of the cooled state's energy. In that state the Co–Co pairs at 5.40 Å that are opposed in this order have a mean cosine of −0.22, and the Co–Co pairs at 5.45 Å that are parallel in this order have a mean cosine of +0.68.", "In a classical Monte Carlo (UppASD) the cooled state orders at 6.9 K, against 11 K in mean field. Since that state isn't the collinear order that was calculated, neither of its temperatures is given as a value.", "The remaining notes are on the crystal's structure and ground state.", "The crystal lies 32 meV per atom above another structure of this formula, one from the Materials Project in space group C2/m.", "Another structure of this formula, a measured one (COD 2002873) in space group P-1, lies 29 meV per atom below the crystal."]}, "run_times": {"this_property": ["r²SCAN+U single point, 16 runs (spin-polarised): from 9 s (18 atoms, 48 k-points) to 51 s (36 atoms, 24 k-points) on 16 vCPUs, summing to 6.0 min.", "r²SCAN+U single point (18 atoms, 48 k-points, spin-polarised): 27 s on 4 vCPUs (Intel Xeon).", "UppASD, classical Heisenberg Monte Carlo temperature scan with the model's ground state (4 spins and 32 couplings per cell, supercells of some thousands of spins): 41 s on 16 vCPUs (Intel Xeon).", "Together these used 1.8 vCPU-hours."]}}